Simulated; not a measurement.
{"formula": "Zn2VO4", "space_group": "C2/m", "property": "dielectric response", "method": {"name": "r²SCAN+U (U = 1 eV on V) finite displacements for the vibrations and the Born charges, by forces and Berry phases, and HSE06 perturbation theory for the electronic permittivity, at 0 K, in its magnetic order", "program": "dft", "known_error": "In our tests of this method on magnetic insulators in which HSE06 gave a value, most of them with a U, the electronic permittivity was typically 5% from the measured one (12 crystals, whose mean errors reached 10%), and the static one typically 7% (15, many measured at room temperature, whose mean errors reached 21%)."}, "notes": ["Perturbation theory here doesn't take r²SCAN with spin, so the electronic permittivity is HSE06's, on the same structure.", "The indices and the reflectance, at normal incidence, hold well below the gap and above the vibrations, and the polarisability is by Clausius and Mossotti's relation. A single permittivity is a mean over directions, and the single index and the reflectance follow from the mean electronic permittivity. The principal indices are listed lowest first, and the birefringence is their spread.", "Tensors have x along a and y in the plane of a and b, and a Born tensor is that of the atom at its site's listed position, with a row for each direction of the field. An element's sites are numbered in the structure's order.", "The listed frequencies are harmonic, at Γ and transverse, with each degenerate set given once. Stability away from Γ wasn't calculated.", "The remaining notes are on the crystal's structure and ground state.", "r²SCAN+U can choose the wrong magnetic order, or give one to a crystal that really has none.", "A U can give moments to a compound with one d electron that really has none, as it does the metal SrVO₃, and VO₂, whose ions really pair."], "caution": "Some of these results are doubtful; see the notes after them.", "values": {"static_permittivity": null, "electronic_permittivity": 5.05, "ionic_permittivity": null, "refractive_index": 2.25, "principal_refractive_indices": [2.106, 2.273, 2.356], "birefringence": 0.25, "reflectance_below_the_gap": 0.148, "electronic_polarisability_Å3_per_formula_unit": 10.0, "static_permittivity_tensor": null, "electronic_permittivity_tensor": [[4.54, 0, 0.32], [0, 5.17, 0], [0.32, 0, 5.45]], "born_charges_e": [{"site": "Zn", "mean": 2.4, "tensor": [[2.54, 0, -0.11], [0, 2.1, 0], [0.16, 0, 2.57]]}, {"site": "V", "mean": 5.62, "tensor": [[3.79, 0, 1.33], [0, 6.43, 0], [0.87, 0, 6.63]]}, {"site": "O1", "mean": -2.65, "tensor": [[-1.85, 0, -0.71], [0, -2.03, 0], [-0.97, 0, -4.08]]}, {"site": "O2", "mean": -2.56, "tensor": [[-2.58, 0, 0.15], [0, -3.29, 0], [0.38, 0, -1.8]]}], "infrared_active_frequencies_cm-1": [57, 90, 255, 286, 337, 389, 466, 483, 623], "permittivity_that_each_adds": null, "other_optical_frequencies_cm-1": [119, 126, 203, 292, 412, 434, 493, 597, 727], "highest_polar_longitudinal_frequency_cm-1": 808}, "structure": {"cell": {"a": 10.351, "b": 3.064, "c": 5.082, "beta": 114.78}, "sites": [["Zn", "4i", 0.3168, 0, 0.3391], ["V", "2a", 0, 0, 0], ["O", "4i", 0.1265, 0, 0.3917], ["O", "4i", 0.3902, 0, 0.0557]], "relaxed_in": "r²SCAN+U (U = 1 eV on V)", "starting_structure": "a calculated one from the Alexandria database"}, "ground_state": {"method": "r²SCAN+U", "program": "dft", "energy_above_hull_meV_per_atom": 73, "magnetic_order": "ferromagnetic"}, "notes_on_the_results": {"notes": ["The static permittivity is too unsure to count as a result. It rests on a polar vibration so soft, at 57 cm⁻¹, that a small error in the forces would change it by more than a fifth. As calculated, the static permittivity would be 39.3 along b, and from 10.3 to 370 in the plane of a and c, with a mean of 140. The polar vibrations' mean frequency, weighted by what each adds and taken over inverse squares, is only roughly 60 cm⁻¹.", "The lowest optical vibration's kinetic energy is 66% O and 32% Zn, and the highest one's 99% O.", "Where the gap without exact exchange is narrow or closed, as it is here, HSE06's electronic permittivity can be far off.", "The structure's symmetry forbids piezoelectricity.", "For comparison, the crystal was relaxed again and calculated wholly in PBEsol, with a U of 2.4 eV on V. Its volume there is 6.1% larger. Its gap on the k-mesh is then 1.25 eV. That gives a mean electronic permittivity of 6.14 and a static one of 50.5, with the lowest vibration at 82 cm⁻¹. That relaxation, and any run in PBEsol with phonons or Berry phases, count in this record's times, but not in its values.", "The remaining notes are on the crystal's structure and ground state.", "The crystal's relaxation moved far from the starting structure.", "Another structure of this formula, one from the Materials Project in space group Imma, lies 52 meV per atom below the crystal."]}, "run_times": {"this_property": ["r²SCAN+U finite-difference Γ-point phonons with their ground state, 2 runs (7 atoms, spin-polarised): 73 s (324 k-points) and 2.7 min (1,296 k-points) on 16 vCPUs (AMD EPYC).", "r²SCAN+U single point with Berry-phase polarisation, 15 runs (7 atoms, 1,152 k-points, spin-polarised): 12 to 32 s each on 16 vCPUs (AMD EPYC), summing to 5.5 min.", "HSE06 single point (7 atoms, 120 k-points, spin-polarised): 25 min on 16 vCPUs (AMD EPYC).", "HSE06 DFPT permittivity and Born charges with their ground state (7 atoms, 120 k-points, further k-points of its own for the field's response, spin-polarised): 82 s on 16 vCPUs (AMD EPYC).", "PBEsol+U single point, 5 runs (7 atoms, spin-polarised): from 5 s (64 k-points, light settings) to 16 s (512 k-points) on 4 vCPUs (AMD EPYC), summing to 47 s.", "PBEsol+U search for the lowest filling of the orbitals, 2 runs (7 atoms, 36 k-points, spin-polarised, light settings): 3 to 11 s each on 4 vCPUs (AMD EPYC).", "PBEsol+U relaxation, 2 runs (7 atoms, 135 k-points, spin-polarised): 10 s (2 steps) and 33 s (15 steps) on 4 vCPUs (AMD EPYC).", "PBEsol+U single point with band energies, 3 runs (7 atoms, 512 k-points, spin-polarised): from 15 s (bands at 45 k-points) to 22 s (bands at 182 k-points) on 4 vCPUs (AMD EPYC), summing to 54 s.", "PBEsol+U DFPT Γ-point phonons, permittivity and Born charges with their ground state (7 atoms, 288 k-points, further k-points of its own for the field's response, spin-polarised): 71 s on 16 vCPUs (Intel Xeon).", "PBEsol+U DFPT Γ-point phonons with their ground state (7 atoms, 1,250 k-points, spin-polarised): 75 s on 16 vCPUs (AMD EPYC).", "Together these used 10 vCPU-hours."]}}